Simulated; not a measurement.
{"film": "amorphous In–Ga oxide (In:Ga = 1:1)", "defect": "one H in an oxygen vacancy", "series": "Single H atoms in oxygen vacancies in amorphous In–Ga oxide (In:Ga = 1:1), from site to site", "method": "Plane-wave PAW DFT in our DFT code, at the one k-point (¼, ¼, ¼) and at the film's own fixed lattice. r²SCAN found the structures, with the middle of a smooth cutoff at 330 eV in the searches and then at 540 eV. HSE06, DD-PBE0 and HISS are single points at those structures, at 510 eV. DD-PBE0 has 1/ε∞ = 0.275 of exact exchange, by the film's calculated ε∞, and HISS is a double range-separated hybrid. An even number of electrons was relaxed without spin, and then tested for a lower magnetic state in r²SCAN, but in the hybrids only at saddles with a narrow gap. \"HSE06, relaxed\" is no single point, but has each structure converged again in HSE06. At each charge DFT relaxed starting structures about the site, and for a full shell that stayed there a learned potential proposed more. The lowest form at the site was taken, which needn't be the lowest in the cell. Where hops were searched, it then settled, step by step, into any lower minimum that it reaches with its electrons kept, either over less than 0.2 eV or, if that minimum is no hop away, by a way no higher than its lowest hop. Values are for the settled form unless they say otherwise. Only forms with the H on metal were searched, and a hydroxyl beside trapped electrons may lie lower. Further electrons count as the defect's if a metal within 4.2 Å of the H has a good share of them, so their trap may be a new bond beside it. Some starts at −1 moved metals or an O by 1 to 3 Å to make room for one, and how fast such a form arises is unknown. The learned potential followed up only the first round of those starts, and only where that gave a new or lower form. A formation energy has the Fermi level at the conduction edge, counts O from ½O₂ and H from ½H₂ at rest, and has Kumagai and Oba's correction for a charge's images. A level (q/q′) is the Fermi level at which those charges tie. Levels are counted from the same method's conduction edge in the perfect cell, with its atoms at rest, so a negative one is in the gap and a positive one in the band. That edge is at Γ, from a 2×2×2 mesh. Electrons that spread over more than a quarter of the atoms are the band's, and give no value. Atoms' shares and charges, lengths and harmonic wavenumbers are r²SCAN's. A free energy adds the ideal gas and three modes for each atom that comes or goes, and no other change in the film's vibrations or edges. To see whether the glass itself had relaxed, each full shell's form was undone, with any missing O put back in the best of up to 25 holes. A form one hop away wasn't, and may include such a gain. It's the end of one of the lowest few hops, and others may end lower. In, Ga and Zn count as bonded to O within 2.65, 2.35 and 2.5 Å, and to H within 2.45, 2.2 and 2.25. A bond to O is broken or made if it passes that by 0.15 Å on both sides. Coordinates are in Å from the O, the vacant site, the H or the middle of two H.", "film's_making": "The film is modelled by 8 cubic, periodic and stoichiometric cells of 180 atoms, with no surface and no hydrogen of their own. A learned potential cooled each from a melt, at 10 K/ps from 1,900 to 700 K, at no pressure. r²SCAN relaxed the cells to zero pressure, though a cube keeps a shear stress of about 1 GPa, and aged them: it put a vacancy (neutral, and +2) or a proton at each O, or a hydride beside each metal atom, relaxed, undid that and relaxed again, and kept any form that was over 0.04 eV lower with no O–O or metal–metal bond. A wider search can still find lower ones. A sputtered or ALD film isn't made so, and its structure may differ.", "known_errors": "At 34 sites r²SCAN's search was repeated with twice the effort and another seed. Of their 60 forms, 49 kept their energy within 0.05 eV. Seven came out lower, by up to 0.4 eV (about 30% of r²SCAN's gap), and four higher, by up to 0.75. Forms in five compositions were relaxed again in cells eight times as large, in r²SCAN at the lower cutoff and with no new search. Some bare vacancies then gave their electrons to the band, and fell by 0.4 to 1.5 eV (30% of r²SCAN's gap or more), so the small cell can hold forms that a film wouldn't. They were all three neutral ones whose filled level lay within 0.3 eV of the conduction edge, three of 13 from there to 0.7, and seven of nine at +1 within 0.6, but none of 13 deeper forms. With electrons kept at the defect, 39 levels moved by 0.05 eV (root mean square; 4% of that gap), and 81 formation energies by 0.06, but 20 others, in which more than five atoms move over 0.5 Å, by 0.18 (15%). At the same structures, 16 r²SCAN levels differed in VASP by 0.04 eV, and 40 formation energies by 0.07 (root mean squares; 3 and 5% of the gap). From each method's conduction edge, 29 levels lay on average 0.57 eV higher in r²SCAN than in the RPA with G₀W₀'s edge, and 0.40 higher in HSE06 (19 and 14% of G₀W₀'s gap). DD-PBE0's and HISS's differed from the RPA's by 2 and 5% of it (root mean squares), though their gaps are 17% wider. Those tests were made before starts that rearrange the film were added at −1. With about twice the starts, that form's energy then stayed within 0.05 eV at 11 of 16 sites, fell at two, by up to 0.7 eV (about half of r²SCAN's gap), and rose at three, by up to 0.5. In cells eight times as large, 20 forms with two electrons trapped beside one H were relaxed again too. Five of the nine whose filled level lay over r²SCAN's conduction edge or within 0.3 eV of it gave them to the band, but none of 11 deeper ones. With their electrons kept, their levels moved by 0.05 eV (root mean square; 3% of r²SCAN's gap). ", "lab_check": "We found no measured thermodynamic level or formation energy of this defect in an amorphous film, so those and their trends with composition are unchecked. In crystalline ZnO, r²SCAN makes H on an O site a shallow donor, as is observed. Five of hydrogen's harmonic wavenumbers in crystalline ZnO and In₂O₃ were 5.3% from measured ones in r²SCAN (root mean square, with the stretches' anharmonicity taken out), which just misses our bar of 5%. This defect's two were 8% low and 5% high. HSE06's gap of amorphous InGaZnO₄ is 21% under measured ones, and DD-PBE0's and HISS's are 8 to 9% over.", "cell": {"atoms": "In36 Ga36 O108", "side_Å": 13.21, "film's_density_g/cm³": 6.02}, "site": "cell 5, site 135 (In3Ga), an O that was chosen at random, apart from its cell's others", "that_O_in_the_perfect_film": {"its_metals_(and_how_many_O_each_has)": "Ga at 1.87 Å (4 O), In at 2.22 Å (6 O), In at 2.23 Å (5 O), In at 2.45 Å (6 O)", "Bader_charge_e": -1.33, "electron's_potential_energy_over_the_mean_at_O_eV": 0.19, "atoms_within_3.5_Å_xyz": "O 0.00 0.00 0.00; Ga 0.98 -1.23 1.02; In -2.09 -0.37 -0.65; In 1.72 1.18 -0.77; In -0.55 2.04 1.24; O -2.25 0.78 1.13; O 2.56 -0.28 0.67; O -1.39 0.44 -2.46; O 0.28 -1.10 2.70; O 0.58 2.90 -0.43; O 1.57 0.40 -2.64; O 0.69 -2.99 0.40; O -1.41 -2.19 -1.80; In 0.07 -1.05 -2.99; O 1.30 1.90 2.23; In -1.79 -0.68 2.63; O -2.49 -2.15 1.14"}, "cell's_gap_eV": {"r²SCAN": 1.53, "HSE06": 2.55, "DD-PBE0": 3.49, "HISS": 3.51, "HSE06, relaxed": 2.64}, "calculated_static_permittivity_in_the_correction": 12.9, "charges": [{"charge": "+1", "starting_structures": "28", "hydrogen_is": "H on metal", "hydrogen": [{"nearest_O_Å": 2.531, "its_metals": "In at 1.76 Å (3 O), In at 1.99 Å (5 O)", "Bader_charge_e": -0.4}], "from_the_chosen_site_Å": 1.2, "film's_change": {"furthest_move": "O by 1.54 Å", "move_over_0.5_Å": "14 O, 6 In and 4 Ga", "bonds_broken": "9 In–O and 2 Ga–O", "bonds_made": "10 In–O and 6 Ga–O"}, "atoms_within_3.5_Å_xyz": "H 0.00 0.00 0.00; In 0.08 0.63 -1.64; In -0.99 1.00 1.40; O 2.16 -1.06 0.80; O -0.28 -0.83 2.55; O -2.59 -0.27 1.01; O 0.88 1.84 1.92; Ga 1.08 -1.91 1.99; O -1.73 -0.36 -2.37; O 1.04 -0.81 -2.73; O -2.11 2.28 0.12; O 0.07 2.62 -1.69; In 2.79 0.73 1.69; O 3.00 1.48 -0.35; In -3.12 -1.29 -0.75; O -1.70 -2.81 -1.17", "H's_wavenumbers_cm⁻¹": [1748, 909, 537], "formation_energy_eV": {"r²SCAN": 2.81, "HSE06": 2.73, "DD-PBE0": 3.14, "HISS": 3.38, "HSE06, relaxed": 2.75}, "of_which_the_images'_correction_in_r²SCAN_eV": 0.12, "a_lower_form_one_hop_away": {"hop": "from H on metal to a hydroxyl", "barrier_in_r²SCAN_eV": 0.54, "formation_energy_eV": {"r²SCAN": 2.55, "HSE06": 2.39, "DD-PBE0": 2.81, "HISS": 3.08, "HSE06, relaxed": 2.43}}, "to_add_for_a_free_energy_eV": {"note": "Those two gases can't be in equilibrium together. In H₂, water sets a far lower potential for O, which wasn't calculated."}}, {"charge": "0", "starting_structures": "11, of which 7 gave electrons to the conduction band", "hydrogen_is": "H on metal", "hydrogen": [{"nearest_O_Å": 2.613, "its_metals": "Ga at 1.57 Å (3 O)", "Bader_charge_e": -0.41}], "trapped_electrons": {"of_the_highest_filled_level": "In with 3 O has 39% (and gains 0.60 e)"}, "from_the_chosen_site_Å": 0.92, "film's_change": {"furthest_move": "O by 3.59 Å", "move_over_0.5_Å": "11 O and 4 In", "bonds_broken": "6 In–O and 2 Ga–O", "bonds_made": "9 In–O and 5 Ga–O"}, "trapped_electrons'_Kohn–Sham_level_eV": {"r²SCAN": -0.96, "HSE06": -1.56, "DD-PBE0": -2.42, "HISS": -2.2, "HSE06, relaxed": -1.59}, "formation_energy_eV": {"r²SCAN": 4.87, "HSE06": 4.72, "DD-PBE0": 4.75, "HISS": 5.12, "HSE06, relaxed": 4.7}}, {"charge": "−1", "starting_structures": "127, of which 83 gave electrons to the conduction band, 3 trapped their charge elsewhere in the film, 3 went to another place or bonding and 1 were passed over, as undoing such a form left the glass itself lower", "hydrogen_is": "H on metal", "hydrogen": [{"nearest_O_Å": 2.605, "its_metals": "Ga at 1.56 Å (3 O)", "Bader_charge_e": -0.42}], "trapped_electrons": {"of_the_highest_filled_level": "In with 2 O has 34% (and gains 1.00 e), In with 5 O has 5% (and gains 0.17 e)", "closest_of_those_metals": "In–In at 3.01 Å, against 3.66 in the perfect film"}, "from_the_chosen_site_Å": 0.9, "film's_change": {"furthest_move": "O by 3.49 Å", "move_over_0.5_Å": "9 O and 3 In", "bonds_broken": "6 In–O and 2 Ga–O", "bonds_made": "7 In–O and 5 Ga–O"}, "atoms_within_3.5_Å_xyz": "H 0.00 0.00 0.00; Ga 0.28 -1.07 1.09; O -2.37 0.62 0.89; O 2.04 -0.85 1.63; O -0.30 -2.81 0.49; In 0.58 2.08 -1.92; O 0.57 -1.85 -2.20; O -0.56 -1.04 2.73; In -1.31 2.24 1.53; O 0.37 1.65 2.64; In -1.04 -0.83 -2.96; O 3.11 0.03 -1.24; O -2.21 0.84 -2.37; O -2.49 -1.76 -1.68", "H's_wavenumbers_cm⁻¹": [1872, 676, 617], "trapped_electrons'_Kohn–Sham_level_eV": {"r²SCAN": -0.59, "HSE06": -1.16, "DD-PBE0": -1.99, "HISS": -1.66, "HSE06, relaxed": -1.24}, "formation_energy_eV": {"r²SCAN": 4.6, "HSE06": 4.14, "DD-PBE0": 3.77, "HISS": 4.15, "HSE06, relaxed": 4.09}, "of_which_the_images'_correction_in_r²SCAN_eV": 0.03, "to_add_for_a_free_energy_eV": {"note": "Those two gases can't be in equilibrium together. In H₂, water sets a far lower potential for O, which wasn't calculated."}}], "level_(+1/−1)_from_the_conduction_edge_eV": {"r²SCAN": 0.89, "HSE06": 0.7, "DD-PBE0": 0.31, "HISS": 0.39, "HSE06, relaxed": 0.67}, "that_level_with_the_lower_forms_one_hop_away_eV": {"r²SCAN": 1.02, "HSE06": 0.88, "DD-PBE0": 0.48, "HISS": 0.54, "HSE06, relaxed": 0.83}, "stable_charge_at_the_conduction_edge,_before_any_hop": {"r²SCAN": "+1", "HSE06": "+1", "DD-PBE0": "+1", "HISS": "+1", "HSE06, relaxed": "+1"}, "those_methods_agree_on_it": true, "formation_energy_of_this_site's_vacancy_with_no_H,_before_any_settling_elsewhere,_by_charge_eV": {"+2": {"r²SCAN": 2.26, "HSE06": 2.54, "DD-PBE0": 3.41, "HISS": 3.83, "HSE06, relaxed": 2.59}, "0": {"r²SCAN": 4.2, "HSE06": 3.96, "DD-PBE0": 4.04, "HISS": 4.47, "HSE06, relaxed": 3.95}}, "energy_of_filling_it_from_H₂,_for_each_H,_with_electrons_at_the_conduction_edge_eV": {"from charge 0 to +1": {"r²SCAN": -1.39, "HSE06": -1.23, "DD-PBE0": -0.89, "HISS": -1.09, "HSE06, relaxed": -1.2}, "from charge +2 to +1": {"r²SCAN": 0.55, "HSE06": 0.19, "DD-PBE0": -0.27, "HISS": -0.45, "HSE06, relaxed": 0.16}}, "notes": ["At charge +1, the film doesn't go back once the defect is undone, but in r²SCAN stays 0.90 eV over where it began.", "At charge −1, the film doesn't go back once the defect is undone, but in r²SCAN stays 0.57 eV over where it began."], "note_on_the_runs": "A run of rough relaxations has up to four, with the time of all and the steps of the longest.", "run_times": ["rough r²SCAN relaxations of a search, in our DFT code, 22 runs (180 atoms): 52 to 508 s each on 8 vCPUs (AMD EPYC, Intel Xeon).", "relaxations with a learned potential, and not DFT, 2 runs (180 atoms): 4 to 8 s each on one shared H100.", "rough r²SCAN relaxations of a search, in our DFT code, 73 runs (180 atoms): 146 to 3,545 s each on 4 vCPUs (AMD EPYC, AMD EPYC 9755, Intel Xeon).", "r²SCAN relaxation and single point, in our DFT code, 7 runs (180 atoms): 175 to 554 s each on 8 vCPUs (AMD EPYC, AMD EPYC 9755, Intel Xeon).", "single points in HSE06, DD-PBE0, HISS, with the search for lower states, in our DFT code, 3 runs (180 atoms): 52 to 77 s each on one H100.", "HSE06 relaxation and single point, in our DFT code, 3 runs (180 atoms): 23 to 56 s each on one H100.", "single points in HSE06, DD-PBE0, HISS, with the search for lower states, in our DFT code, 2 runs (180 atoms): 39 to 41 s each on one H200.", "HSE06 relaxation and single point, in our DFT code, 2 runs (180 atoms): 24 to 33 s each on one H200.", "r²SCAN force constants by finite differences, in our DFT code, 3 runs (180 atoms): 226 to 409 s each on 8 vCPUs (AMD EPYC, AMD EPYC 9755).", "the molecule O₂ in each method, in our DFT code (2 atoms): 256 s on 8 vCPUs (AMD EPYC).", "the molecule H₂ in each method, in our DFT code (2 atoms): 149 s on 8 vCPUs (AMD EPYC).", "single points in r²SCAN, HSE06, DD-PBE0, HISS, with the search for lower states, in our DFT code (180 atoms): 144 s on one H200.", "single points in HSE06, with the search for lower states, in our DFT code (180 atoms): 40 s on one H200."]}